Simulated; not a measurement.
{"formula": "HfTi2Rh", "space_group": "Immm", "property": "electric field gradients and quadrupole couplings", "method": {"name": "r²SCAN", "program": "dft", "known_error": "In our tests on 74 crystals, none a known magnet or with a U, 83 quadrupole couplings lay typically 10% from the measured ones, but small ones can be far off, and in four salts with nearly degenerate d orbitals Fe's Mössbauer splittings were mostly 1.6 to 3 times too large."}, "notes": ["The gradients are for atoms at rest. Vzz is the tensor's principal value of largest size. A coupling is the size of eQVzz/h, for the isotope's tabulated quadrupole moment Q (Stone, IAEA, INDC(NDS)-0833, 2021).", "Spin–orbit coupling is left out, which can move the gradients at and beside Hf. In our tests it moved some heavy elements' by next to nothing, and Bi's in Bi₂Se₃ by over half.", "The gradients are those of the magnetic state, whose order, uneven filling of the orbitals or slight distortion can give a site a gradient or an asymmetry that the structure's symmetry forbids. Where it makes a site's atoms differ, the largest is given. An NQR line leaves out the hyperfine field of that order, which would split it.", "The remaining notes are on the crystal's structure and ground state.", "r²SCAN can give a metal moments that are too large, or that the real one lacks, and can choose the wrong order."], "caution": "Some of these results are doubtful; see the notes after them.", "values": {"sites": {"Hf": {"Vzz_1e21_V_per_m2": 6.8, "asymmetry": 0.72, "isotope": "177Hf", "quadrupole_coupling_size_MHz": 554, "highest_NQR_line_MHz": 112}, "Ti": {"Vzz_1e21_V_per_m2": 2.44, "asymmetry": 0.83, "Vzz_axis": "along b", "isotope": "49Ti", "quadrupole_coupling_size_MHz": 14.5, "highest_NQR_line_MHz": 2.89}, "Rh": {"Vzz_1e21_V_per_m2": 6.69, "asymmetry": 0.71}}}, "structure": {"cell": {"a": 3.252, "b": 4.415, "c": 9.505}, "sites": [["Hf", "2a", 0, 0, 0], ["Ti", "4j", 0.5, 0, 0.266], ["Rh", "2c", 0.5, 0.5, 0]], "relaxed_in": "r²SCAN", "starting_structure": "a calculated one from the Alexandria database"}, "ground_state": {"method": "r²SCAN", "program": "dft", "energy_above_hull_meV_per_atom": 24, "magnetic_order": "antiferromagnetic", "kind_of_order_is_decided_in_this_method": false}, "notes_on_the_results": {"notes": ["At Hf and Rh, a coarser mesh of k-points may change the gradient by up to a quarter, or by 0.04 × 10²¹ V/m² where it is small.", "Where the asymmetry is near 1, Vzz's sign and axis say little.", "The remaining notes are on the crystal's structure and ground state.", "The magnetic order is undecided, since the lowest states are too close to rank with confidence."]}, "run_times": {"this_property": ["r²SCAN single point with electric field gradients, 2 runs (8 atoms, spin-polarised): 35 s (1,400 k-points) and 39 s (2,808 k-points) on 16 vCPUs (AMD EPYC)."]}}